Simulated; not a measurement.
{"material": "amorphous Ta₀.₉La₀.₁O₂.₄ on Si", "family": "amorphous insulators on silicon, germanium and other cubic channels", "design": {"channel": "Si", "host": "Ta", "guest": "La", "share": 0.1, "nitrogen": 0}, "what": "one periodic stack of amorphous Ta₀.₉La₀.₁O₂.₄ and Si(001), with two interfaces", "formula": "La3Ta27O88Si88", "method": "A stack is periodic, with two abrupt interfaces on Si(001), and has no native oxide, interlayer, hydrogen or fixed charge. The insulator has just enough extra anions to take the electrons of the faces' cut bonds. The insulator was melted and quenched between the faces by the learned potential PET-MAD, with every mass set to 25 u, under restraints that keep the channel whole, its back bonds free of anions, the anions apart and the film unpolarised. Then r²SCAN relaxed it for up to about eight steps at one k-point, with the channel's inner planes held, and lined up the two sides by the potentials at their atoms. The insulator's edges are medians over 6 cells of the glass alone, which PET-MAD quenched and r²SCAN relaxed. They are from PBE0 with 1/ε∞ of exact exchange, in one snapshot of PET-MAD's zero-point and 300 K vibrations. The channel's edges are HSE06's at r²SCAN's lattice, with the valence edge raised as spin–orbit coupling raises r²SCAN's. The code is our DFT code, but for the channel's lattice and spin–orbit shift and the glass's ε∞, which are VASP's.", "check_against_measurements": {"summary": "This method failed its check, against internal photoemission from one group on 12 channels and photoemission from seven groups on silicon. Between channels, a change in the insulator's conduction edge over the channel's valence edge was 0.68 eV off (root mean square), where 0.5 was allowed and predicting no change gives 0.70. A change of insulator was 0.69 eV off for electrons, against 0.64, and 0.87 for holes, against 0.92. Without silica, both were about twice as far off as predicting no change. Against internal photoemission, the conduction edges of insulators other than silica lay 0.5 eV too low on silicon, on average, and 0.5 eV too high on germanium. Barriers for holes were 0.7 eV too high on average, and Al₂O₃'s and HfO₂'s on silicon 0.9 to 2.3 eV too high. Nine of the alloy channels weren't compared, SiGe among them. The channel's gap, which the barrier for electrons subtracts, is unchecked, as are the density, the permittivity and the bonds.", "properties": {}}, "caveats": ["The potential feels no long-range field, and it sets where the ions near the interface end up, and so the interface's dipole. Melting eight pairs again in r²SCAN moved their mean barriers by up to 0.7 eV, and the standard errors leave that out.", "A stack has a gap if r²SCAN gives it over 0.3 eV at its one k-point. The others are averaged in, and the mean is unsound if they are the majority.", "By our own rule, a cell is partly crystallised if its cations' strongest Bragg peak is over half a perfect crystal's. Glassy ones have 0.15 to 0.4 of it, and some lie between.", "The hybrid's gaps of these glasses can miss those of real films by about 2 eV either way. Silica's is 9.9 eV against a measured 8.9 (Afanas'ev and Stesmans, 2000)."], "against_photoemission": "This very pair wasn't compared. In the check's Ta₂O₅ on Si, the barrier for holes is 0.53 eV above one group's measured value. This design may miss by another amount.", "this_stack": {"electron_barrier_ev": 0.575, "hole_barrier_ev": 3.884, "r2scan_gap_at_one_k_point_ev": 0.926}, "mean_of_all_stacks": {"electron_barrier_ev": 0.774, "hole_barrier_ev": 3.682, "percent_with_a_gap": 90.0}, "partly_crystallised": false, "strongest_bragg_peak_of_the_cations": 0.261, "mean_atom_of_the_channel_faces": {"bonds_to_insulator_anions": 2.062, "bonds_to_insulator_cations": 0.0, "bonds_along_the_face": 0.0, "share_with_under_four_bonds": 0.0}, "largest_force_left_ev_angstrom": 0.067, "quench_ps": 13.8, "structure_from_learned_potential": {"lattice_angstrom": [[10.88, 0.0, 0.0], [0.0, 10.88, 0.0], [0.0, 0.0, 31.301]], "sites_fractional": [["Si", 0.0229, 0.011, 0.4319], ["Si", 0.2138, 0.228, 0.4362], ["Si", 0.9638, 0.4846, 0.4289], ["Si", 0.2538, 0.7821, 0.4367], ["Si", 0.4721, 0.9747, 0.4361], ["Si", 0.764, 0.277, 0.4403], ["Si", 0.5149, 0.5253, 0.4344], ["Si", 0.7334, 0.7149, 0.4345], ["Si", 0.1149, 0.3717, 0.3915], ["Si", 0.3691, 0.1255, 0.3942], ["Si", 0.1279, 0.8801, 0.3861], ["Si", 0.3643, 0.6301, 0.3947], ["Si", 0.6209, 0.3748, 0.3933], ["Si", 0.8689, 0.1261, 0.396], ["Si", 0.6238, 0.8705, 0.3952], ["Si", 0.8611, 0.6186, 0.3843], ["Si", 0.9933, 0.2452, 0.3482], ["Si", 0.2543, 0.0042, 0.3459], ["Si", 0.9978, 0.7484, 0.347], ["Si", 0.2468, 0.4986, 0.3498], ["Si", 0.497, 0.2481, 0.3498], ["Si", 0.7475, 0.9988, 0.3507], ["Si", 0.4973, 0.7488, 0.3495], ["Si", 0.7395, 0.4914, 0.3448], ["Si", 0.125, 0.125, 0.3041], ["Si", 0.375, 0.375, 0.3041], ["Si", 0.125, 0.625, 0.3041], ["Si", 0.375, 0.875, 0.3041], ["Si", 0.625, 0.125, 0.3041], ["Si", 0.875, 0.375, 0.3041], ["Si", 0.625, 0.625, 0.3041], ["Si", 0.875, 0.875, 0.3041], ["Si", 0.0, 0.0, 0.2607], ["Si", 0.25, 0.25, 0.2607], ["Si", 0.0, 0.5, 0.2607], ["Si", 0.25, 0.75, 0.2607], ["Si", 0.5, 0.0, 0.2607], ["Si", 0.75, 0.25, 0.2607], ["Si", 0.5, 0.5, 0.2607], ["Si", 0.75, 0.75, 0.2607], ["Si", 0.125, 0.375, 0.2172], ["Si", 0.375, 0.125, 0.2172], ["Si", 0.125, 0.875, 0.2172], ["Si", 0.375, 0.625, 0.2172], ["Si", 0.625, 0.375, 0.2172], ["Si", 0.875, 0.125, 0.2172], ["Si", 0.625, 0.875, 0.2172], ["Si", 0.875, 0.625, 0.2172], ["Si", 0.0, 0.25, 0.1738], ["Si", 0.25, 0.0, 0.1738], ["Si", 0.0, 0.75, 0.1738], ["Si", 0.25, 0.5, 0.1738], ["Si", 0.5, 0.25, 0.1738], ["Si", 0.75, 0.0, 0.1738], ["Si", 0.5, 0.75, 0.1738], ["Si", 0.75, 0.5, 0.1738], ["Si", 0.125, 0.125, 0.1303], ["Si", 0.375, 0.375, 0.1303], ["Si", 0.125, 0.625, 0.1303], ["Si", 0.375, 0.875, 0.1303], ["Si", 0.625, 0.125, 0.1303], ["Si", 0.875, 0.375, 0.1303], ["Si", 0.625, 0.625, 0.1303], ["Si", 0.875, 0.875, 0.1303], ["Si", 0.9977, 0.0056, 0.0886], ["Si", 0.2506, 0.252, 0.0856], ["Si", 0.0005, 0.5015, 0.0844], ["Si", 0.2536, 0.7463, 0.0879], ["Si", 0.4996, 0.0024, 0.0869], ["Si", 0.7504, 0.2528, 0.0842], ["Si", 0.5078, 0.4932, 0.0882], ["Si", 0.7561, 0.7423, 0.0881], ["Si", 0.1337, 0.3832, 0.0397], ["Si", 0.3785, 0.1275, 0.042], ["Si", 0.1241, 0.8763, 0.0496], ["Si", 0.3866, 0.62, 0.0473], ["Si", 0.6288, 0.3802, 0.039], ["Si", 0.8821, 0.1317, 0.0414], ["Si", 0.6284, 0.871, 0.0484], ["Si", 0.87, 0.6188, 0.0405], ["Si", 0.0355, 0.2326, 0.9977], ["Si", 0.2289, 0.0128, 0.005], ["Si", 0.987, 0.772, 0.0044], ["Si", 0.29, 0.4878, 0.9986], ["Si", 0.4823, 0.2705, 0.9969], ["Si", 0.7792, 0.9674, 0.0084], ["Si", 0.5221, 0.7331, 0.0042], ["Si", 0.7096, 0.5189, 0.9849], ["O", 0.9246, 0.3487, 0.8668], ["O", 0.4096, 0.5905, 0.6575], ["O", 0.3985, 0.9621, 0.6296], ["Ta", 0.3616, 0.5323, 0.7145], ["La", 0.4991, 0.5589, 0.8843], ["Ta", 0.5892, 0.948, 0.6253], ["O", 0.6349, 0.4964, 0.6273], ["O", 0.9952, 0.4256, 0.7935], ["Ta", 0.6638, 0.1137, 0.9228], ["O", 0.014, 0.5871, 0.4618], ["O", 0.8517, 0.7725, 0.7699], ["O", 0.8045, 0.0229, 0.8947], ["Ta", 0.0645, 0.4052, 0.6738], ["Ta", 0.5744, 0.0347, 0.8161], ["O", 0.5779, 0.0499, 0.7575], ["O", 0.9355, 0.1758, 0.7945], ["O", 0.0865, 0.2792, 0.6336], ["Ta", 0.3769, 0.2997, 0.8014], ["O", 0.5525, 0.7539, 0.7699], ["O", 0.1324, 0.4512, 0.8856], ["O", 0.0216, 0.279, 0.9477], ["O", 0.1294, 0.117, 0.9911], ["O", 0.0271, 0.6722, 0.7363], ["O", 0.7638, 0.2542, 0.9218], ["Ta", 0.8678, 0.9741, 0.5622], ["O", 0.9522, 0.8353, 0.5463], ["O", 0.0702, 0.2907, 0.7217], ["Ta", 0.2561, 0.7574, 0.9489], ["Ta", 0.8799, 0.054, 0.8429], ["Ta", 0.6933, 0.7411, 0.8017], ["O", 0.4501, 0.9056, 0.8263], ["O", 0.983, 0.9076, 0.4663], ["O", 0.0844, 0.7482, 0.9646], ["O", 0.6463, 0.6805, 0.8529], ["O", 0.6216, 0.6221, 0.4497], ["O", 0.2068, 0.8583, 0.7945], ["Ta", 0.5494, 0.3418, 0.6115], ["Ta", 0.0661, 0.4842, 0.5679], ["Ta", 0.3758, 0.7789, 0.7894], ["O", 0.2041, 0.1329, 0.7707], ["O", 0.539, 0.54, 0.7193], ["O", 0.0241, 0.1237, 0.8697], ["Ta", 0.0136, 0.5149, 0.8486], ["O", 0.0589, 0.6651, 0.8223], ["La", 0.7533, 0.3449, 0.7962], ["O", 0.5579, 0.3017, 0.673], ["O", 0.9804, 0.3382, 0.5572], ["O", 0.7511, 0.9193, 0.605], ["O", 0.1193, 0.1167, 0.4499], ["O", 0.9253, 0.0828, 0.6115], ["O", 0.7581, 0.2362, 0.7288], ["O", 0.7618, 0.5663, 0.7775], ["O", 0.378, 0.6574, 0.8282], ["O", 0.4559, 0.4299, 0.5708], ["O", 0.0656, 0.9133, 0.7331], ["O", 0.2668, 0.9415, 0.9603], ["O", 0.4347, 0.7661, 0.9628], ["Ta", 0.9932, 0.7442, 0.4928], ["O", 0.2247, 0.4454, 0.5498], ["O", 0.4527, 0.4719, 0.4792], ["O", 0.9821, 0.0931, 0.534], ["O", 0.1698, 0.7562, 0.4791], ["O", 0.1958, 0.2977, 0.8243], ["O", 0.691, 0.0136, 0.9694], ["O", 0.8697, 0.3824, 0.4508], ["Ta", 0.035, 0.7978, 0.7811], ["O", 0.3141, 0.6705, 0.7423], ["O", 0.2136, 0.4743, 0.6844], ["Ta", 0.3037, 0.0981, 0.6293], ["O", 0.6398, 0.6543, 0.9867], ["O", 0.4212, 0.1396, 0.8232], ["O", 0.5344, 0.2824, 0.7656], ["O", 0.9157, 0.4703, 0.7007], ["O", 0.1914, 0.1002, 0.5836], ["Ta", 0.6058, 0.1893, 0.7164], ["O", 0.7463, 0.6668, 0.6911], ["O", 0.6948, 0.2324, 0.4838], ["O", 0.6097, 0.0576, 0.6707], ["O", 0.2443, 0.1978, 0.9053], ["O", 0.5459, 0.0465, 0.8851], ["Ta", 0.0335, 0.1805, 0.5816], ["O", 0.3995, 0.2334, 0.6196], ["O", 0.7169, 0.1452, 0.8289], ["O", 0.4514, 0.2284, 0.5238], ["O", 0.367, 0.8744, 0.4504], ["O", 0.5514, 0.024, 0.5719], ["O", 0.5703, 0.7803, 0.6423], ["O", 0.9635, 0.918, 0.8214], ["O", 0.6465, 0.2476, 0.5776], ["Ta", 0.6016, 0.1267, 0.5237], ["O", 0.0102, 0.6187, 0.5406], ["O", 0.6771, 0.4309, 0.86], ["O", 0.8213, 0.7352, 0.4761], ["O", 0.2295, 0.0836, 0.6835], ["O", 0.3817, 0.3767, 0.9819], ["Ta", 0.0982, 0.271, 0.8935], ["O", 0.7481, 0.0208, 0.5244], ["O", 0.3647, 0.9147, 0.7377], ["Ta", 0.0744, 0.2652, 0.78], ["Ta", 0.2181, 0.9935, 0.7364], ["O", 0.8427, 0.4872, 0.9615], ["O", 0.2564, 0.3006, 0.4794], ["Ta", 0.7904, 0.4228, 0.9053], ["O", 0.6346, 0.4727, 0.9393], ["O", 0.2645, 0.7895, 0.8934], ["O", 0.8837, 0.8742, 0.989], ["O", 0.0381, 0.5198, 0.6249], ["O", 0.7085, 0.9114, 0.8203], ["O", 0.3252, 0.3991, 0.7536], ["O", 0.2698, 0.5776, 0.9566], ["La", 0.3245, 0.0098, 0.8824], ["Ta", 0.583, 0.6176, 0.6651], ["O", 0.4332, 0.3996, 0.8415], ["Ta", 0.8626, 0.6131, 0.73], ["Ta", 0.3698, 0.377, 0.5194], ["O", 0.5362, 0.2032, 0.9542], ["O", 0.8839, 0.5721, 0.8804], ["O", 0.5302, 0.0323, 0.4796]]}, "structure_after_r2scan": {"lattice_angstrom": [[10.88, 0.0, 0.0], [0.0, 10.88, 0.0], [0.0, 0.0, 31.301]], "sites_fractional": [["Si", 0.0228, 0.0122, 0.4307], ["Si", 0.2136, 0.2272, 0.4349], ["Si", 0.9639, 0.4859, 0.4281], ["Si", 0.2546, 0.7841, 0.4356], ["Si", 0.4718, 0.9745, 0.4345], ["Si", 0.7654, 0.2799, 0.4386], ["Si", 0.5159, 0.5283, 0.4328], ["Si", 0.7331, 0.716, 0.4332], ["Si", 0.1159, 0.3733, 0.3915], ["Si", 0.3696, 0.1264, 0.3938], ["Si", 0.1274, 0.8809, 0.3856], ["Si", 0.3639, 0.6315, 0.3943], ["Si", 0.6206, 0.3764, 0.3929], ["Si", 0.8685, 0.127, 0.3959], ["Si", 0.6244, 0.8717, 0.3946], ["Si", 0.8616, 0.6199, 0.3838], ["Si", 0.994, 0.2459, 0.3482], ["Si", 0.2547, 0.0044, 0.3455], ["Si", 0.9984, 0.7488, 0.3466], ["Si", 0.2475, 0.4989, 0.3493], ["Si", 0.4976, 0.2484, 0.3492], ["Si", 0.748, 0.9996, 0.3501], ["Si", 0.4977, 0.7492, 0.349], ["Si", 0.7401, 0.4921, 0.3444], ["Si", 0.125, 0.125, 0.3041], ["Si", 0.375, 0.375, 0.3041], ["Si", 0.125, 0.625, 0.3041], ["Si", 0.375, 0.875, 0.3041], ["Si", 0.625, 0.125, 0.3041], ["Si", 0.875, 0.375, 0.3041], ["Si", 0.625, 0.625, 0.3041], ["Si", 0.875, 0.875, 0.3041], ["Si", 0.0, 0.0, 0.2607], ["Si", 0.25, 0.25, 0.2607], ["Si", 0.0, 0.5, 0.2607], ["Si", 0.25, 0.75, 0.2607], ["Si", 0.5, 0.0, 0.2607], ["Si", 0.75, 0.25, 0.2607], ["Si", 0.5, 0.5, 0.2607], ["Si", 0.75, 0.75, 0.2607], ["Si", 0.125, 0.375, 0.2172], ["Si", 0.375, 0.125, 0.2172], ["Si", 0.125, 0.875, 0.2172], ["Si", 0.375, 0.625, 0.2172], ["Si", 0.625, 0.375, 0.2172], ["Si", 0.875, 0.125, 0.2172], ["Si", 0.625, 0.875, 0.2172], ["Si", 0.875, 0.625, 0.2172], ["Si", 0.0, 0.25, 0.1738], ["Si", 0.25, 0.0, 0.1738], ["Si", 0.0, 0.75, 0.1738], ["Si", 0.25, 0.5, 0.1738], ["Si", 0.5, 0.25, 0.1738], ["Si", 0.75, 0.0, 0.1738], ["Si", 0.5, 0.75, 0.1738], ["Si", 0.75, 0.5, 0.1738], ["Si", 0.125, 0.125, 0.1303], ["Si", 0.375, 0.375, 0.1303], ["Si", 0.125, 0.625, 0.1303], ["Si", 0.375, 0.875, 0.1303], ["Si", 0.625, 0.125, 0.1303], ["Si", 0.875, 0.375, 0.1303], ["Si", 0.625, 0.625, 0.1303], ["Si", 0.875, 0.875, 0.1303], ["Si", 0.9988, 0.0036, 0.0891], ["Si", 0.2519, 0.251, 0.0857], ["Si", 0.0004, 0.5011, 0.0843], ["Si", 0.255, 0.7448, 0.0879], ["Si", 0.5008, 0.0011, 0.0869], ["Si", 0.7497, 0.2526, 0.0843], ["Si", 0.5089, 0.4916, 0.0874], ["Si", 0.7556, 0.7425, 0.0876], ["Si", 0.1339, 0.3814, 0.0396], ["Si", 0.3792, 0.1254, 0.042], ["Si", 0.1251, 0.8743, 0.0499], ["Si", 0.3863, 0.6187, 0.0462], ["Si", 0.6294, 0.3774, 0.0373], ["Si", 0.8794, 0.1268, 0.0423], ["Si", 0.626, 0.8693, 0.0473], ["Si", 0.8695, 0.6177, 0.0396], ["Si", 0.0359, 0.2237, 0.0014], ["Si", 0.2307, 0.0097, 0.0059], ["Si", 0.9891, 0.7717, 0.0052], ["Si", 0.2911, 0.4846, 0.9977], ["Si", 0.4819, 0.2668, 0.9967], ["Si", 0.7796, 0.9634, 0.0078], ["Si", 0.523, 0.7293, 0.0024], ["Si", 0.721, 0.5216, 0.9875], ["O", 0.9242, 0.3376, 0.8667], ["O", 0.4276, 0.5626, 0.6496], ["O", 0.3991, 0.9703, 0.6285], ["Ta", 0.3774, 0.528, 0.7082], ["La", 0.5083, 0.5601, 0.8847], ["Ta", 0.589, 0.9502, 0.6224], ["O", 0.6535, 0.494, 0.6214], ["O", 0.9925, 0.4124, 0.7925], ["Ta", 0.6628, 0.1092, 0.9218], ["O", 0.0145, 0.5875, 0.4616], ["O", 0.8528, 0.7652, 0.7652], ["O", 0.7989, 0.0168, 0.8909], ["Ta", 0.071, 0.4049, 0.6716], ["Ta", 0.5726, 0.0335, 0.8122], ["O", 0.5772, 0.0506, 0.7536], ["O", 0.9323, 0.1683, 0.7936], ["O", 0.1004, 0.2792, 0.6315], ["Ta", 0.3945, 0.307, 0.7969], ["O", 0.5545, 0.7522, 0.7678], ["O", 0.1343, 0.4268, 0.8825], ["O", 0.0098, 0.2698, 0.9511], ["O", 0.1309, 0.1119, 0.9899], ["O", 0.0292, 0.6553, 0.7353], ["O", 0.7608, 0.2493, 0.9204], ["Ta", 0.8699, 0.976, 0.5611], ["O", 0.9546, 0.8371, 0.5459], ["O", 0.0807, 0.2844, 0.7194], ["Ta", 0.2561, 0.754, 0.9482], ["Ta", 0.8748, 0.0437, 0.8391], ["Ta", 0.6969, 0.737, 0.7982], ["O", 0.446, 0.9079, 0.8225], ["O", 0.9832, 0.9092, 0.4657], ["O", 0.0862, 0.7458, 0.965], ["O", 0.6549, 0.6797, 0.8502], ["O", 0.6223, 0.6236, 0.4494], ["O", 0.2061, 0.8419, 0.7911], ["Ta", 0.5519, 0.3472, 0.61], ["Ta", 0.0666, 0.4866, 0.5663], ["Ta", 0.3773, 0.773, 0.7868], ["O", 0.1778, 0.1013, 0.7737], ["O", 0.554, 0.557, 0.7141], ["O", 0.0148, 0.1133, 0.869], ["Ta", 0.0185, 0.5012, 0.8462], ["O", 0.0615, 0.6531, 0.8203], ["La", 0.7611, 0.339, 0.7954], ["O", 0.5683, 0.3093, 0.6724], ["O", 0.981, 0.3397, 0.5567], ["O", 0.7518, 0.9211, 0.6036], ["O", 0.1198, 0.1163, 0.4494], ["O", 0.9278, 0.088, 0.6091], ["O", 0.7719, 0.2302, 0.7253], ["O", 0.7603, 0.5602, 0.773], ["O", 0.3825, 0.6592, 0.8281], ["O", 0.4574, 0.4286, 0.5688], ["O", 0.0667, 0.89, 0.7278], ["O", 0.2716, 0.9369, 0.9612], ["O", 0.4374, 0.7588, 0.9597], ["Ta", 0.9935, 0.7455, 0.4915], ["O", 0.2249, 0.4483, 0.5483], ["O", 0.4525, 0.4745, 0.4776], ["O", 0.9874, 0.0922, 0.5318], ["O", 0.1703, 0.7569, 0.4781], ["O", 0.2159, 0.3082, 0.8085], ["O", 0.695, 0.0068, 0.967], ["O", 0.8702, 0.3844, 0.4507], ["Ta", 0.0362, 0.7859, 0.7791], ["O", 0.3277, 0.6608, 0.7394], ["O", 0.2147, 0.4811, 0.6842], ["Ta", 0.3022, 0.1049, 0.6294], ["O", 0.6413, 0.6531, 0.9846], ["O", 0.4257, 0.1459, 0.8187], ["O", 0.558, 0.2842, 0.7644], ["O", 0.9184, 0.4594, 0.6985], ["O", 0.1956, 0.1006, 0.5822], ["Ta", 0.6181, 0.1905, 0.7133], ["O", 0.7616, 0.6637, 0.6833], ["O", 0.6962, 0.2345, 0.4826], ["O", 0.6166, 0.0608, 0.6669], ["O", 0.2317, 0.1877, 0.9008], ["O", 0.5469, 0.0447, 0.8818], ["Ta", 0.038, 0.1815, 0.5785], ["O", 0.4001, 0.2398, 0.6219], ["O", 0.7154, 0.1407, 0.8261], ["O", 0.4531, 0.2308, 0.5212], ["O", 0.3672, 0.876, 0.4505], ["O", 0.5523, 0.0231, 0.5693], ["O", 0.5684, 0.7792, 0.638], ["O", 0.9637, 0.9071, 0.8179], ["O", 0.6433, 0.2472, 0.5765], ["Ta", 0.602, 0.1298, 0.521], ["O", 0.0061, 0.6201, 0.5401], ["O", 0.679, 0.4289, 0.8591], ["O", 0.8217, 0.7373, 0.4748], ["O", 0.2263, 0.0813, 0.6834], ["O", 0.3825, 0.3735, 0.9805], ["Ta", 0.0791, 0.2572, 0.897], ["O", 0.7507, 0.0245, 0.5238], ["O", 0.3625, 0.9081, 0.7353], ["Ta", 0.0774, 0.2522, 0.7765], ["Ta", 0.2121, 0.9797, 0.7334], ["O", 0.8478, 0.4848, 0.9596], ["O", 0.255, 0.3, 0.4786], ["Ta", 0.7899, 0.42, 0.9055], ["O", 0.6409, 0.473, 0.9387], ["O", 0.2622, 0.7921, 0.8928], ["O", 0.8852, 0.8718, 0.9884], ["O", 0.0416, 0.5192, 0.624], ["O", 0.7091, 0.9099, 0.8151], ["O", 0.3605, 0.3877, 0.7427], ["O", 0.2696, 0.5734, 0.955], ["La", 0.3308, 0.0077, 0.8841], ["Ta", 0.5977, 0.6173, 0.6584], ["O", 0.4407, 0.4084, 0.8381], ["Ta", 0.8642, 0.6053, 0.7263], ["Ta", 0.369, 0.3791, 0.517], ["O", 0.5329, 0.1957, 0.9536], ["O", 0.8886, 0.5605, 0.8774], ["O", 0.5329, 0.0319, 0.4781]]}, "definitions": "The barrier for holes is the channel's valence edge less the insulator's, and that for electrons is the insulator's conduction edge less the channel's. By our own rule, the glass's valence edge passes over one filled level for every 20 anions, which in oxides usually puts it 0.2 to 0.7 eV under the highest, and with nitrogen can put it further. Its conduction edge passes over up to as many empty levels that are spread over fewer than ten atoms.", "run_times": ["r²SCAN and HSE06 on the channel's crystal in our DFT code (8 atoms): 26 s on 16 vCPUs (Intel Xeon).", "melt, quench and vibrations of the glass with PET-MAD, 6 runs (102 atoms): 1,970 to 2,643 s each on 4 vCPUs (AMD EPYC).", "r²SCAN relaxation of the glass in our DFT code, 6 runs (102 atoms): 142 to 890 s each on 16 vCPUs (AMD EPYC, Intel Xeon).", "levels of the glass in our DFT code, once with HSE06 and twice with dielectric-dependent PBE0, 6 runs (102 atoms): 246 to 553 s each on 16 vCPUs (AMD EPYC).", "melt and quench of the insulator on the channel with PET-MAD, 10 runs (206 atoms): 891 to 1,404 s each on 16 vCPUs (AMD EPYC).", "r²SCAN relaxation of the stack in our DFT code, 10 runs (206 atoms): 92 to 307 s each on 16 vCPUs (AMD EPYC, Intel Xeon)."]}